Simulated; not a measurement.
{"formula": "BaSn2Ge2", "space_group": "I4/mmm", "property": "plasma frequency and Fermi velocity", "method": {"name": "r²SCAN", "program": "The DFT code and BoltzTraP2 26.3.1", "known_error": "In our tests on 28 metals, its plasma frequencies missed the measured ones by 13% in the median and were mostly too high, most of all in the magnets Fe and FeSn, at 1.7 and 2.6 times the measured."}, "notes": ["BoltzTraP2 interpolated the bands from 330 irreducible k-points. The sums over the Fermi surface are at 300 K, without spin–orbit coupling. The plasma frequency is Drude's, unscreened. All electrons are taken to have one mean free path λ, which isn't calculated. Correlations that make electrons heavier are left out."], "structure": {"cell": {"a": 5.045, "c": 11.244}, "sites": [["Ba", "2a", 0, 0, 0], ["Sn", "4d", 0, 0.5, 0.25], ["Ge", "4e", 0, 0, 0.3757]], "relaxed_in": "r²SCAN", "starting_structure": "a calculated one from the Alexandria database"}, "values": {"plasma_frequency_eV": 4.84, "rms_fermi_velocity_1e5_m_per_s": 8.58, "resistivity_times_mean_free_path_1e-16_ohm_m2": 19.3, "lowest_plasma_frequency_eV": 3.3, "highest_plasma_frequency_eV": 5.46, "resistivity_times_mean_free_path_along_best_axis_1e-16_ohm_m2": 16.0, "resistivity_times_mean_free_path_along_worst_axis_1e-16_ohm_m2": 33.2}, "ground_state": {"method": "r²SCAN", "program": "dft", "energy_above_hull_meV_per_atom": 161, "magnetic_order": "none"}, "notes_on_the_results": {"notes": ["The plasma frequency is 5.46 eV in the ab plane and 3.30 along c, with a root mean square of 4.84. On their own k-mesh, these sums have 0.35 states per eV and atom at the Fermi level.", "The resistivity times λ is 16.0 × 10⁻¹⁶ Ω m² in the ab plane and 33.2 along c, with a harmonic mean of 19.3."]}, "run_times": {"this_property": ["r²SCAN single point with band energies, 2 runs (5 atoms, 400 k-points): 12 s (bands at 66 k-points) and 20 s (bands at 153 k-points) on 4 vCPUs (AMD EPYC).", "r²SCAN single point with band energies, 3 runs (5 atoms, 400 k-points): from 10 s (bands at 330 k-points) to 15 s (bands at 320 k-points) on 16 vCPUs (AMD EPYC), summing to 37 s.", "BoltzTraP2, band interpolation and Boltzmann transport, 3 runs (5 atoms, 4 bands): from 9 s (153 irreducible k-points) to 12 s (330 irreducible k-points) on 4 vCPUs (AMD EPYC), summing to 31 s.", "Together these used 14 vCPU-minutes."]}}